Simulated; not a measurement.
{"formula": "Y3Mg3Rh2Cu", "space_group": "P-62m", "property": "electric field gradients and quadrupole couplings", "method": {"name": "r²SCAN", "program": "dft", "known_error": "In our tests on 74 crystals, 83 quadrupole couplings of various elements lay typically 10% from the measured ones, and within 25% four times in five, though small ones can be far off."}, "notes": ["The gradients are for atoms at rest. Vzz is the tensor's principal value of largest size. A coupling is the size of eQVzz/h, for the isotope's tabulated quadrupole moment Q (Stone, IAEA, INDC(NDS)-0833, 2021)."], "caution": "Some of these results are doubtful; see the notes after them.", "structure": {"cell": {"a": 7.372, "c": 3.961}, "sites": [["Y", "3f", 0.4166, 0, 0], ["Mg", "3g", 0.7553, 0, 0.5], ["Rh", "2d", "1/3", "2/3", 0.5], ["Cu", "1a", 0, 0, 0]], "relaxed_in": "r²SCAN", "starting_structure": "a calculated one from the Open Quantum Materials Database"}, "values": {"sites": {"Y": {"Vzz_1e21_V_per_m2": 3.82, "asymmetry": 0.64}, "Mg": {"Vzz_1e21_V_per_m2": -0.45, "asymmetry": 0.13, "isotope": "25Mg", "quadrupole_coupling_size_MHz": 2.15, "highest_NQR_line_MHz": 0.644}, "Rh": {"Vzz_1e21_V_per_m2": 6.41, "asymmetry": 0.0}, "Cu": {"Vzz_1e21_V_per_m2": 1.6, "asymmetry": 0.0, "Vzz_axis": "along c", "isotope": "63Cu", "quadrupole_coupling_size_MHz": 8.5, "highest_NQR_line_MHz": 4.25}}}, "ground_state": {"method": "r²SCAN", "program": "dft", "energy_above_hull_meV_per_atom": 4, "magnetic_order": "none"}, "notes_on_the_results": {"notes": ["By Löwdin's projections, Cu's d orbitals hold 9.81 electrons, and dxy + dx²−y² − (dxz + dyz)/2 − dz² is −0.02, with z along the axis of Vzz. These counts move charge from anions to cations, so they compare only between sites with like neighbours, and to about 0.03 electron. A positive imbalance makes Vzz more positive, but uneven p orbitals, which aren't counted, often outweigh it.", "At Y, Mg and Rh, a coarser mesh of k-points may change the gradient by up to a quarter, or by 0.04 × 10²¹ V/m² where it is small."]}, "run_times": {"this_property": ["r²SCAN single point with electric field gradients (9 atoms, 2,541 k-points): 18 s on 16 vCPUs (AMD EPYC).", "r²SCAN single point with electric field gradients (9 atoms, 1,296 k-points): 35 s on 4 vCPUs (AMD EPYC).", "r²SCAN single point (9 atoms, 637 k-points): 32 s on 4 vCPUs (AMD EPYC).", "Together these used 9.3 vCPU-minutes."]}}